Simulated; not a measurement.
{"formula": "Zr2Ti3Nb2", "space_group": "C2/m", "property": "magnetic ground state among collinear orders", "method": {"name": "r²SCAN", "program": "dft", "known_error": "On metals with no moment on V to Ni or in an f shell in our tests, it told rightly whether a magnet has a net moment or is an antiferromagnet in 4 of 7, gave moments to 7 of 18 that have no magnetic order, and made weak magnets' moments several times too large. Its competing phases and elements may have used any of our builds. Put on one zero, their energies agreed within 0.13 meV per atom in nine of ten, but about one magnetic run in fifty ended in another state."}, "notes": ["The moments are spins alone, and a site's is that within a sphere whose radius is about 0.4 of its atom's shortest bond.", "A label such as Ti1 counts that element's sites, in the structure's order.", "The polarisation is averaged over about 0.1 eV.", "r²SCAN can give a metal moments that are too large, or that the real one lacks, and can choose the wrong order."], "caution": "Some of these results are doubtful; see the notes after them.", "structure": {"cell": {"a": 8.604, "b": 4.72, "c": 7.041, "beta": 110.16}, "sites": [["Zr", "4i", 0.4, 0, 0.2673], ["Ti", "2a", 0, 0, 0], ["Ti", "4i", 0.1298, 0, 0.4235], ["Nb", "4i", 0.3, 0, 0.8292]], "relaxed_in": "r²SCAN", "starting_structure": "a calculated one from the Alexandria database"}, "values": {"magnetic_order": "ferromagnetic", "kind_of_order_is_decided_in_this_method": true, "net_moment_μB_per_formula_unit": 1.5, "magnetisation_T": 0.13, "site_moments_μB": {"Zr": -0.11, "Ti1": 0.64, "Ti2": 0.6, "Nb": -0.25}, "spin_polarisation_at_fermi_level_percent": 13, "list_of_orders": [{"order": "parallel spins", "energy_meV_per_magnetic_atom": 0}, {"order": "spins opposed in none of the Ti2–Ti2 pairs at 2.79 Å and all at 3.08 Å (0.4 μB on Ti and 0.1 μB on Nb)", "energy_meV_per_magnetic_atom": 18.3}, {"order": "spins opposed in none of the Ti2–Ti2 pairs at 2.79 Å and half at 3.08 Å (0.4 μB on Ti and 0.1 μB on Nb)", "energy_meV_per_magnetic_atom": 21}, {"order": "spins opposed in all of the Nb–Ti2 pairs at 2.72 Å, none of the Ti2–Ti2 pairs at 2.79 Å and 1/4 at 3.08 Å (0.5 μB on only 2/3 of the Ti and 0.2 μB on only half of the Nb)", "energy_meV_per_magnetic_atom": 21}]}, "ground_state": {"method": "r²SCAN", "program": "dft", "energy_above_hull_meV_per_atom": 110}, "notes_on_the_results": {"notes": ["By their coarse meshes of k-points, the list's energies can be several meV off.", "The opposed moments on Nb are too small to count in the order's name, and over 0.5 μB they would make it ferrimagnetic.", "This is the lowest state found from 26 collinear starts. The list's distances and energies, per Ti, are from rougher runs with fewer k-points, on the structure relaxed from parallel spins. With the two compared states relaxed and with the full k-points, the best other state lies 9.3 meV per Ti higher. The list leaves out further states, from +25 up.", "The best other state, which lay at +18.3 meV per Ti in the rougher runs, has relaxed into a structure that differs from the ground state's by a strain of up to 3.3% and shifts of up to 0.08 Å. A start with parallel spins that is relaxed from there reaches no clearly lower form."]}}